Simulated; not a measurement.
{"material": "amorphous Hf₅₇Si₃₅Sr₈ oxide", "nominal_atomic_percent": {"Hf": 19.52, "O": 65.75, "Si": 11.99, "Sr": 2.74}, "how_its_cells_were_made": "The learned potential PET-MAD-S 1.6 cooled 6 melts of about 100 atoms (starting temperature 4200 to 4500 K) at 93 to 98 K/ps, with its pressure corrected to DFT's, to 45% of their starting temperature, and then to 300 K in a few ps. VASP, in r²SCAN+rVV10 without spin, then relaxed each glass's atoms and volume at 0 K. Springs kept the hot anions from pairing. So fast a quench leaves more disorder than a real glass has, and the composition may really crystallise or unmix.", "cells": 6, "density": {"method": "The volume that VASP's r²SCAN+rVV10 gave after the learned potential's quench.", "known_error": "It was 4% from the measured density (root mean square) in 45 oxide glasses and dense films.", "g_per_cm3": 6.46}, "thermal_conductivity": {"method": "Calculated by the harmonic theory of Allen and Feldman, in r²SCAN+rVV10 without spin, by our plane-wave PAW DFT code. That relaxed each cell's atoms again at its volume, to 0.003 eV/Å, and found its force constants by perturbation theory, at 500 eV and Γ. They were interpolated to 4×4×4 wavevectors, with the long-ranged forces of the Born charges. A mode's diffusivity sums its couplings to the others by the heat flux, and we gave that sum's delta function a Gaussian's standard deviation of 1.2 to 1.3 meV, which is four spacings of the lower half of the modes. The modes have Bose–Einstein statistics, and the structure is frozen at every temperature. Anharmonicity, the long free paths of sound waves, any electrons' heat and a film's interfaces are left out.", "known_error": "It usually reads low, and it failed its check on films. For about 55 bulk oxide glasses at room temperature, it gave a median 0.8 of the measured value, and 0.65 to 1.1 for eight in ten. About a quarter of those were measured as diffusivities, which we multiplied by our own heat capacities. For 19 oxide and nitride films the median was 0.8 too, but that range was 0.5 to 1.6, and it predicted the changes between one laboratory's films no better than assuming none. In–Zn and In–Ga–Zn oxides read 0.45 to 0.75, and no oxide of Hf or Zr could be checked. Other temperatures are nearly unchecked, and the cold values can be much lower still, as Si₃N₄'s was at 100 K.", "numerical_tests": "In tests on three to fourteen oxide cells each, other k-points, a higher cutoff or HSE06 moved the value at 300 K by under 2%. Twice the atoms moved Al₂O₃'s by 2%, and SiO₂'s by −1 ± 8%. VASP's force constants, with our own sum, agreed within 3% in two cells.", "cautions": ["Some of these results are doubtful; see the notes after them."], "at_300_k_w_per_m_k": 0.648, "its_standard_error_over_the_cells": 0.02, "by_cell_at_300_k_w_per_m_k": {"1": 0.653, "2": 0.677, "3": 0.695, "4": 0.656, "5": 0.667, "6": 0.538}, "thermal_diffusivity_at_300_k_mm2_per_s": 0.292, "by_temperature_w_per_m_k": {"100 K": 0.335, "150 K": 0.451, "200 K": 0.537, "250 K": 0.6, "300 K": 0.648, "400 K": 0.71, "500 K": 0.747, "600 K": 0.77}, "notes_on_the_results": {"cautions": ["In cell 1, some interpolated modes away from Γ are imaginary, and are left out."]}}, "minimum_thermal_conductivity": {"method": "Cahill and Pohl's formula, for comparison, with the speeds of sound from Voigt's averages of VASP's r²SCAN+rVV10 elastic constants. For those a learned potential proposed how the ions follow a strain.", "known_error": "For about 75 oxides and nitrides, the value at 300 K was a median 1.0 times the measured one, and 0.7 to 1.6 for eight in ten. Such cells' Young's moduli average about a fifth under the measured ones, so the speeds are probably a tenth low.", "longitudinal_and_transverse_speeds_km_per_s": [4.68, 2.51], "at_300_k_w_per_m_k": 0.88, "at_high_temperature_w_per_m_k": 0.97}, "thermodynamics": {"method": "Our harmonic sums over the same r²SCAN+rVV10 modes of our DFT code, at constant volume.", "known_error": "They weren't checked against measurements. They leave out anharmonicity, expansion, the glass transition and the configurational entropy.", "heat_capacity_j_per_g_k": {"100 K": 0.142, "150 K": 0.211, "200 K": 0.266, "250 K": 0.309, "300 K": 0.343, "400 K": 0.389, "500 K": 0.417, "600 K": 0.436}, "vibrational_entropy_at_300_k_j_per_k_and_mole_of_atoms": 18.6, "zero_point_energy_mev_per_atom": 79.5}, "vibrations": {"method": "Our sums over the same harmonic r²SCAN+rVV10 modes and Allen–Feldman diffusivities of our DFT code, with the cells pooled. A participation ratio is 1 where all atoms share a mode's energy equally.", "known_error": "They weren't checked against measurements. In four cells of various glasses, VASP's wavenumbers agreed within about 5 cm⁻¹ (root mean square). So small a cell describes the lowest band poorly, and overstates a localised mode's participation ratio.", "columns": ["per cent of the modes", "their mean diffusivity in mm²/s", "per cent of the conductivity at 300 K", "their mean participation ratio at Γ", "per cent of the infrared intensity at Γ, by the Born charges of every cell"], "by_wavenumber_per_cm": {"0 to 100": [9.4, 0.528, 23.9, 0.21, 0.7], "100 to 200": [17.0, 0.324, 25.7, 0.29, 3.5], "200 to 300": [14.1, 0.25, 15.3, 0.37, 9.2], "300 to 400": [12.6, 0.246, 12.1, 0.33, 13.4], "400 to 500": [11.9, 0.235, 9.4, 0.32, 15.2], "500 to 600": [10.9, 0.233, 7.2, 0.28, 12.6], "600 to 700": [5.9, 0.239, 3.3, 0.19, 7.4], "700 to 800": [5.0, 0.132, 1.2, 0.14, 6.0], "800 to 900": [3.3, 0.102, 0.5, 0.08, 7.2], "900 to 1000": [5.2, 0.154, 0.9, 0.12, 12.3], "1000 to 1100": [3.7, 0.191, 0.6, 0.09, 10.0], "1100 to 1200": [1.0, 0.106, 0.1, 0.04, 2.3], "1200 to 1300": [0.1, 0.038, 0.0, 0.02, 0.2]}}, "dielectric_response": {"method": "Perturbation theory in r²SCAN+rVV10 by our DFT code, on a shifted 2×2×2 mesh, with the ions' part from the harmonic modes at Γ. One soft mode can dominate that part in a cell, so these are medians over every cell.", "known_error": "These weren't themselves checked against measurements. In 356 oxide cells both constants were a median 2% above those of a method in VASP, whose static constant erred by about 25% against measured oxides. That one was 1.6 to 1.8 times too high for five of nine films with much La or Zr, and only 0.4 to 0.6 of the four highest measured constants, those of Nb₂O₅, SrTa₂O₆, LaLuO₃ and a bismuth borate.", "electronic_dielectric_constant": 3.44, "static_dielectric_constant": 12.2, "mean_born_charges_e": {"Hf": 4.7, "O": -2.14, "Si": 3.48, "Sr": 2.62}}, "run_times": ["r²SCAN+rVV10 relaxation, perturbation theory with a field and Allen–Feldman sums in our DFT code, 6 runs (99 to 102 atoms): 642 to 761 s each on 16 vCPUs (AMD EPYC)."]}